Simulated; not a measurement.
{"formula": "AsTeS3", "space_group": "P2_1/c", "property": "phonon spectrum", "method": {"name": "harmonic phonons by finite displacements in r²SCAN+rVV10", "program": "Our DFT code for the forces and phonopy 4.13 for the interpolation, with our own scripts for the force constants and sums", "known_error": "In our tests of r²SCAN, 11 of 136 crystals with a measured structure had an imaginary mode, and in 7 crystals whose lowest mode was at 20i to 73i cm⁻¹, VASP's lay within 9 cm⁻¹ of it."}, "notes": ["The force constants are from frozen waves at 8 distinct wavevectors, on a superlattice that is at least 7 Å across.", "The zone's boundary is listed only where a wave doubles the cell.", "A negative frequency is an imaginary one.", "Wavevectors q are in the reciprocal axes of the conventional cell.", "The values leave out spin–orbit coupling."], "caution": "Some of these results are doubtful; see the notes after them.", "values": {"has_imaginary_modes": true, "most_imaginary_frequency_cm-1": -11, "most_imaginary_at": "Γ", "highest_frequency_cm-1": 368, "optical_frequencies_at_gamma_cm-1": [-11, -9, 13, 34, 38, 45, 45, 49, 50, 53, 54, 59, 60, 61, 61, 68, 72, 74, 80, 107, 108, 121, 122, 146, 146, 147, 147, 167, 168, 174, 175, 196, 197, 211, 214, 221, 223, 225, 227, 233, 236, 249, 251, 259, 260, 312, 315, 318, 321, 340, 344, 346, 346, 363, 364, 368, 368], "frequencies_at_zone_boundary_cm-1": {"q = (0, 1/2, 0)": [-6, -6, 10, 10, 21, 21, 26, 26, 46, 46, 50, 50, 53, 53, 60, 60, 61, 61, 72, 72, 77, 77, 108, 108, 121, 121, 146, 146, 147, 147, 167, 167, 175, 175, 196, 196, 213, 213, 222, 222, 226, 226, 234, 234, 250, 250, 259, 259, 313, 313, 320, 320, 345, 345, 346, 346, 364, 364, 368, 368], "q = (0, 0, 1/2)": [12, 12, 27, 27, 33, 33, 37, 37, 40, 40, 51, 51, 56, 56, 59, 59, 61, 61, 65, 65, 72, 72, 115, 115, 120, 120, 133, 133, 158, 158, 167, 167, 170, 170, 196, 196, 216, 216, 223, 223, 229, 229, 233, 233, 254, 254, 263, 263, 321, 321, 329, 329, 340, 340, 343, 343, 366, 366, 367, 367], "q = (0, 1/2, 1/2)": [24, 24, 25, 25, 29, 29, 37, 37, 37, 37, 53, 53, 54, 54, 59, 59, 61, 61, 65, 65, 72, 72, 115, 115, 120, 120, 133, 133, 158, 158, 167, 167, 170, 170, 196, 196, 216, 216, 223, 223, 229, 229, 233, 233, 254, 254, 263, 263, 320, 320, 329, 329, 340, 340, 343, 343, 367, 367, 367, 367], "q = (1/2, 1/2, 1/2)": [31, 31, 47, 47, 54, 54, 84, 84, 87, 87, 98, 98, 98, 98, 103, 103, 109, 109, 110, 110, 119, 119, 137, 137, 144, 144, 147, 147, 150, 150, 175, 175, 178, 178, 186, 186, 204, 204, 218, 218, 247, 247, 249, 249, 258, 258, 258, 258, 284, 284, 288, 288, 318, 318, 329, 329, 329, 329, 338, 338], "q = (1/2, 0, 1/2)": [31, 31, 47, 47, 54, 54, 84, 84, 87, 87, 97, 97, 100, 100, 103, 103, 109, 109, 111, 111, 119, 119, 137, 137, 144, 144, 147, 147, 150, 150, 175, 175, 178, 178, 186, 186, 204, 204, 218, 218, 247, 247, 249, 249, 258, 258, 258, 258, 284, 284, 287, 287, 318, 318, 328, 328, 329, 329, 338, 338], "q = (1/2, 0, 0)": [41, 41, 41, 42, 56, 63, 84, 90, 90, 91, 92, 92, 96, 98, 104, 105, 109, 109, 110, 112, 114, 117, 135, 136, 142, 144, 149, 151, 151, 153, 177, 178, 179, 180, 181, 182, 207, 208, 218, 218, 244, 245, 250, 252, 254, 255, 260, 260, 284, 287, 287, 287, 319, 320, 329, 329, 331, 331, 337, 338], "q = (1/2, 1/2, 0)": [41, 41, 42, 42, 60, 60, 87, 87, 91, 91, 92, 92, 96, 96, 104, 104, 109, 109, 112, 112, 115, 115, 136, 136, 142, 142, 150, 150, 152, 152, 177, 177, 179, 179, 182, 182, 208, 208, 218, 218, 244, 244, 251, 251, 255, 255, 260, 260, 285, 285, 287, 287, 319, 319, 329, 329, 331, 331, 338, 338]}, "dispersion_cm-1": {"(ζ, 0, 0)": {"ζ = 0": [-11, -9, 0, 0, 0, 13, 34, 38, 45, 45, 49, 50, 53, 54, 59, 60, 61, 61, 68, 72, 74, 80, 107, 108, 121, 122, 146, 146, 147, 147, 167, 168, 174, 175, 196, 197, 211, 214, 221, 223, 225, 227, 233, 236, 249, 251, 259, 260, 312, 315, 318, 321, 340, 344, 346, 346, 363, 364, 368, 368], "ζ = 5/24*": [-53, -48, -41, -40, -16, -10, 37, 40, 55, 58, 63, 71, 75, 79, 90, 92, 100, 103, 106, 110, 110, 111, 124, 125, 126, 126, 150, 150, 158, 160, 167, 168, 171, 172, 185, 185, 208, 210, 223, 224, 240, 241, 245, 245, 256, 256, 260, 260, 311, 312, 316, 317, 329, 330, 335, 335, 343, 343, 344, 346], "ζ = 1/4*": [-53, -48, -39, -37, -12, -6, 41, 45, 59, 59, 64, 77, 81, 84, 97, 99, 108, 108, 114, 114, 120, 122, 126, 128, 131, 132, 151, 152, 157, 157, 166, 169, 173, 174, 182, 183, 206, 208, 220, 221, 244, 244, 247, 248, 257, 258, 261, 263, 310, 311, 316, 317, 323, 324, 328, 328, 336, 337, 341, 343], "ζ = 1/2": [41, 41, 41, 42, 56, 63, 84, 90, 90, 91, 92, 92, 96, 98, 104, 105, 109, 109, 110, 112, 114, 117, 135, 136, 142, 144, 149, 151, 151, 153, 177, 178, 179, 180, 181, 182, 207, 208, 218, 218, 244, 245, 250, 252, 254, 255, 260, 260, 284, 287, 287, 287, 319, 320, 329, 329, 331, 331, 337, 338]}, "(0, ζ, 0)": {"ζ = 0": [-11, -9, 0, 0, 0, 13, 34, 38, 45, 45, 49, 50, 53, 54, 59, 60, 61, 61, 68, 72, 74, 80, 107, 108, 121, 122, 146, 146, 147, 147, 167, 168, 174, 175, 196, 197, 211, 214, 221, 223, 225, 227, 233, 236, 249, 251, 259, 260, 312, 315, 318, 321, 340, 344, 346, 346, 363, 364, 368, 368], "ζ = 1/4*": [-9, -3, 5, 10, 12, 13, 31, 34, 46, 46, 49, 50, 53, 54, 59, 60, 61, 61, 69, 72, 75, 79, 107, 108, 121, 122, 146, 146, 147, 147, 167, 168, 175, 175, 196, 197, 212, 214, 222, 223, 225, 227, 233, 235, 250, 251, 259, 260, 312, 315, 319, 321, 342, 345, 345, 347, 363, 364, 368, 368], "ζ = 1/2": [-6, -6, 10, 10, 21, 21, 26, 26, 46, 46, 50, 50, 53, 53, 60, 60, 61, 61, 72, 72, 77, 77, 108, 108, 121, 121, 146, 146, 147, 147, 167, 167, 175, 175, 196, 196, 213, 213, 222, 222, 226, 226, 234, 234, 250, 250, 259, 259, 313, 313, 320, 320, 345, 345, 346, 346, 364, 364, 368, 368]}, "(0, 0, ζ)": {"ζ = 0": [-11, -9, 0, 0, 0, 13, 34, 38, 45, 45, 49, 50, 53, 54, 59, 60, 61, 61, 68, 72, 74, 80, 107, 108, 121, 122, 146, 146, 147, 147, 167, 168, 174, 175, 196, 197, 211, 214, 221, 223, 225, 227, 233, 236, 249, 251, 259, 260, 312, 315, 318, 321, 340, 344, 346, 346, 363, 364, 368, 368], "ζ = 1/4*": [2, 3, 20, 23, 27, 31, 33, 34, 44, 45, 47, 48, 56, 56, 57, 58, 60, 61, 67, 68, 70, 79, 111, 112, 120, 121, 138, 138, 154, 154, 166, 167, 173, 173, 196, 197, 214, 218, 222, 222, 228, 228, 232, 234, 252, 253, 261, 261, 315, 318, 323, 326, 339, 343, 345, 346, 364, 365, 368, 368], "ζ = 1/2": [12, 12, 27, 27, 33, 33, 37, 37, 40, 40, 51, 51, 56, 56, 59, 59, 61, 61, 65, 65, 72, 72, 115, 115, 120, 120, 133, 133, 158, 158, 167, 167, 170, 170, 196, 196, 216, 216, 223, 223, 229, 229, 233, 233, 254, 254, 263, 263, 321, 321, 329, 329, 340, 340, 343, 343, 366, 366, 367, 367]}}, "density_of_states": {"bin_width_cm-1": 20, "percent_of_modes": [1, 4, 7, 6, 6, 8, 6, 8, 7, 3, 5, 4, 8, 3, 2, 5, 8, 4, 1], "percent_imaginary": 4.5}, "mean_frequency_cm-1": null, "zero_point_energy_meV_per_atom": null, "vibrational_entropy_J_per_K_mol_atoms": null, "isochoric_heat_capacity_J_per_K_mol_atoms": null}, "structure": {"cell": {"a": 3.569, "b": 16.459, "c": 9.016, "beta": 91.26}, "sites": [["As", "4e", 0.2515, 0.1237, 0.4737], ["Te", "4e", 0.2913, 0.5839, 0.6313], ["S", "4e", 0.2465, 0.7059, 0.9482], ["S", "4e", 0.2528, 0.029, 0.6586], ["S", "4e", 0.2747, 0.0949, 0.0657]], "relaxed_in": "r²SCAN+rVV10", "starting_structure": "a calculated one from the Alexandria database"}, "ground_state": {"method": "r²SCAN+rVV10", "program": "our DFT code", "energy_above_hull_meV_per_atom": 113, "magnetic_order": "none"}, "notes_on_the_results": {"notes": ["No Born charges could be had, so the LO–TO splitting is left out near Γ, and the top of each band of modes may be too low. So may the highest frequency, and any gap between the bands may be too wide or not be real.", "There are imaginary modes at 2 of the 8 wavevectors that were calculated. The lowest calculated mode is 11i cm⁻¹ at Γ. It has 37% of its kinetic energy on S, 34% on Te and 29% on As, and moves the atoms mostly along c. So the crystal would probably distort at 0 K, unless zero-point motion prevents it. Heat can make such a structure stable, which harmonic phonons can't show. The interpolation between the waves goes down to 54i cm⁻¹, which may be its own error.", "The sums over the modes don't count as values, since they need every mode to be real. With every imaginary mode, which is 4.5% of all, taken as a real one of the same size, the sums over the zone give a mean frequency of 175 cm⁻¹, a zero-point energy of 32.5 meV per atom, and at 298 K an entropy of 36.3 and a heat capacity of 23.1 J/(K·mol of atoms). The lowest gap in the spectrum runs from 270 to 284 cm⁻¹.", "The dispersion's lines are in the reciprocal axes of the conventional cell, and run from Γ up to the wave that doubles the primitive cell. A point with * is interpolated, which is least sure for the lowest branches, and can make a real mode imaginary. On a superlattice under 10 Å across, a low mode with * can be off by half or more, as one was in our test of HfVGe. A mode with * that lies below the lowest calculated one may be the interpolation's own error. Here the interpolation may well make the lowest modes too soft. Without the LO–TO splitting, its longitudinal modes may be too low at ζ = 0, and any interpolated point is less sure.", "The remaining notes are on the crystal's structure and ground state.", "In r²SCAN+rVV10, a gap as narrow as this crystal's is often half the real one, or less."]}, "run_times": {"this_property": ["Our DFT code, r²SCAN+rVV10 single point, 139 runs: from 20 s (20 atoms, 128 k-points) to 98 s (40 atoms, 64 k-points) on 16 vCPUs (AMD EPYC), summing to 2.3 h.", "phonopy, phonon spectrum and thermal properties from given force constants (20 atoms): 2 s on 4 vCPUs (AMD EPYC).", "phonopy, phonon density of states from given force constants (20 atoms): 2 s on 4 vCPUs (AMD EPYC).", "phonopy, phonon dispersion from given force constants (20 atoms): 1 s on 4 vCPUs (AMD EPYC).", "Together these used 37 vCPU-hours."]}}